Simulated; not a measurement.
{"formula": "Li2Co12P7", "space_group": "P-6", "property": "Bader charges", "method": {"name": "r²SCAN, with Bader's analysis of the density", "program": "our DFT code", "known_error": "In our tests on over 100 crystals, our DFT code's and VASP's mean charges of an element differed by 0.01 e in the median, and by about 0.3 e at most, in perchlorates, where our DFT code's match a calculation with all the electrons."}, "notes": ["Sites are numbered by element in the order of the structure's list, and are given only where an element's atoms differ by 0.05 e or more.", "A Bader charge is not an oxidation state: in a salt it's usually smaller, and in an alloy it also counts how the atoms share the space.", "Our own script averages the atoms' charges, and gives any maximum of the density on a bond between two like atoms of a non-metal or metalloid to those atoms.", "Electrons between the atoms, as in an electride, count as an atom's unless the density has a maximum there.", "The remaining notes are on the crystal's structure and ground state.", "r²SCAN can give a metal moments that are too large, or that the real one lacks, and can choose the wrong order."], "values": {"mean_charges_e": {"Li": 0.88, "Co": 0.15, "P": -0.52}, "charges_of_unlike_sites_e": {"Co1": 0.1, "Co2": 0.07, "Co3": 0.08, "Co4": 0.37, "P1": -0.42, "P2": -0.53, "P3": -0.53}, "mean_basin_volumes_Å3": {"Li": 3.3, "Co": 10.4, "P": 14.4}}, "structure": {"cell": {"a": 8.803, "c": 3.455}, "sites": [["Li", "1a", 0, 0, 0], ["Li", "1d", "1/3", "2/3", 0.5], ["Co", "3j", 0.1029, 0.3923, 0], ["Co", "3j", 0.3915, 0.2161, 0], ["Co", "3k", 0.0523, 0.7709, 0.5], ["Co", "3k", 0.5321, 0.0984, 0.5], ["P", "1e", "2/3", "1/3", 0], ["P", "3j", 0.0818, 0.6258, 0], ["P", "3k", 0.2557, 0.0428, 0.5]], "relaxed_in": "r²SCAN", "starting_structure": "a calculated one from the Materials Project"}, "ground_state": {"method": "r²SCAN", "program": "our DFT code", "energy_above_hull_meV_per_atom": 0, "magnetic_order": "antiferromagnetic"}, "run_times": {"this_property": ["Our DFT code, r²SCAN single point with Bader charges (42 atoms, 252 k-points, spin-polarised): 3.6 min on 16 vCPUs (AMD EPYC)."]}}